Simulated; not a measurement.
{"formula": "Sc3Al", "space_group": "Pm-3m", "property": "orbital make-up of the electronic states", "method": {"name": "r²SCAN, with Löwdin's projections of the states", "program": "our DFT code", "known_error": "In our tests on 61 crystals, our DFT code and VASP agreed within 0.05 eV on a centre and 1 point on a share nine times in ten, but another choice of orbitals often changes a share by 10 to 60% of itself, and typically moves a centre by 0.1 eV, or by 0.3 for an early metal's d and 0.7 for a metal's p."}, "notes": ["Our DFT code projects the states on free atoms' orbitals, made orthogonal by Löwdin's method, and our own script averages over energy, so counts and shares are approximate.", "A shell's centre is the mean energy of the middle 80% of its filled states, over all its element's atoms, and its marks are the means around their 10% and 90% points. Its count includes its share of the bonds, so a formally empty shell has one too.", "Energies are from the Fermi level, and states are counted down to −17 eV. A shell may have gaps between its marks, so its centre is a mean and needn't be a level. Weight in a distant band can pull a mark far out, and the centre too.", "Densities of states are of both spins, and are converged to about 5%, except beside narrow peaks and in dips. Those at the Fermi level are averaged over about 0.1 eV, so beside a steep edge they take in its tail.", "The rest of the states lies in shells that aren't named, such as most elements' outer s, or in no orbital, as between the atoms. Most metals' empty p shells aren't projected on, so their neighbours' counts and shares take in part of that weight.", "The d shell of Sc is wide enough to take in part of the neighbours' states, so its weight in the filled states and at the Fermi level can be too high.", "The remaining notes are on the crystal's structure and ground state.", "r²SCAN can give a metal moments that are too large, or that the real one lacks, and can choose the wrong order."], "caution": "The crystal's structure or ground state is in some doubt; see the notes after the results.", "structure": {"cell": {"a": 4.441}, "sites": [["Sc", "3c", 0, 0.5, 0.5], ["Al", "1a", 0, 0, 0]], "relaxed_in": "r²SCAN", "starting_structure": "a calculated one from the Open Quantum Materials Database"}, "values": {"filled_shells": {"Sc 3d": {"electrons_per_atom": 1.9, "centre_eV": -1.09, "lower_mark_eV": -3.1, "upper_mark_eV": -0.2}, "Al 3p": {"electrons_per_atom": 2.8, "centre_eV": -1.84, "lower_mark_eV": -3.5, "upper_mark_eV": -0.8}}, "states_at_the_fermi_level_per_eV_per_atom": 0.79, "mean_states_per_eV_per_atom_in_ranges_from_the_fermi_level": {"−1.5 to 0 eV": 1.0, "−0.3 to 0 eV": 1.0, "0 to 0.3 eV": 0.77, "0 to 1.5 eV": 1.12}, "shares_at_the_fermi_level_percent": {"Sc 3d": 82, "Al 3p": 5, "the rest": 13}, "states_at_the_fermi_level_per_eV_per_atom_of_its_element": {"Sc 3d": 0.86, "Al 3p": 0.17}}, "ground_state": {"method": "r²SCAN", "program": "our DFT code", "energy_above_hull_meV_per_atom": 35, "magnetic_order": "ferromagnetic", "kind_of_order_is_decided_in_this_method": false}, "notes_on_the_results": {"notes": ["Within 1.5 eV of the Fermi level the density of states, per eV and atom and averaged over about 0.1 eV, is highest (1.74) at −1.05 eV. It stays above half of that from −1.33 to −0.73 eV. Within 1.5 eV of the Fermi level it is lowest (0.58) at the lower end of that range.", "The remaining notes are on the crystal's structure and ground state.", "The crystal lies 35 meV per atom above another structure of this formula, one from the Materials Project in space group P6_3/mmc.", "The magnetic order is undecided, since the lowest states are too close to rank with confidence."]}, "run_times": {"this_property": ["Our DFT code, r²SCAN single point with density of states (4 atoms, 8×8×8 k-mesh, 15×15×15 k-mesh for the density of states, spin-polarised): 27 s on 4 vCPUs (Intel Xeon)."]}}